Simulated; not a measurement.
{"film": "amorphous In–Ga–Zn oxide (In:Ga:Zn = 2:1:1)", "defect": "one H in an oxygen vacancy", "method": "Plane-wave PAW DFT in VASP 6.6.1, with the potentials In_d, Ga_d_GW, Zn, O and H, at 450 eV, in a periodic amorphous cell of about 72 metal atoms, made self-consistent at the one k-point (¼, ¼, ¼). Each run begins with a rough one in PBEsol, which in a charged cell gives a BRMIX warning, as it starts from neutral atoms. Every run is a single point at a structure that r²SCAN relaxed in our DFT code, in a cell that a learned potential had quenched. A defect's structure is a minimum from a search about one site. It needn't be the lowest there, nor its charge the stable one. The cell has one defect for about 100 O, and a uniform background cancels any charge. Its O are matched to the perfect film's by the least movement, which also names any vacant site, and a distance from the defect is from the nearest of that site and its H. r²SCAN and LAK are meta-GGAs, and HSE06 is a screened hybrid. A shift is a core electron's binding energy, as XPS sees it, less its element's mean in the perfect cell. An initial-state shift has no hole, and is that of the depth of r²SCAN's 1s level, for the metals too. A shift with the hole comes from the cost in total energy of taking an electron from one atom's O 1s, In 3d, Ga 2p or Zn 2p shell and out of the cell, while the valence electrons relax, without spin, and the atoms and the other core electrons are held. That cost less the 1s level's depth is set against its mean over eight O, or two atoms of that metal, drawn at random from the perfect cell, and the difference is added to the initial-state shift. A defect's cell is aligned with the perfect one on the levels of the half of the atoms that lie furthest from the defect. The atoms described are any hydroxyl's O, the nearest metal to any H on metal and, where electrons are trapped, the nearby metal or pair of metals whose spheres gain most s electrons in r²SCAN. Beside an H, those must also match the metals that hold the electrons in our DFT code. If that leaves no O or no metal, the most changed one is added, which is that within 4 Å whose 1s level the defect moves most, up or down. In, Ga and Zn count as bonded to O within 2.65, 2.35 and 2.5 Å, and to H within 2.45, 2.2 and 2.25, and H to O within 1.3.", "film's_making": "The film is modelled by 8 cubic, periodic and stoichiometric cells of 171 atoms, with no surface and no hydrogen of their own. A learned potential cooled each from a melt, at 10 K/ps from 1,900 to 700 K, at no pressure. r²SCAN relaxed the cells to zero pressure, though a cube keeps a shear stress of about 1 GPa, and aged them: it put a vacancy (neutral, and +2) or a proton at each O, or a hydride beside each metal atom, relaxed, undid that and relaxed again, and kept any form that was over 0.04 eV lower with no O–O or metal–metal bond. A wider search can still find lower ones. A sputtered or ALD film isn't made so, and its structure may differ.", "known_errors": "An initial-state shift can have the wrong sign beside a defect: in our first 450 or so defects, r²SCAN's hole added 0.4 to 1.0 eV at a hydroxyl, and took 0.3 to 1.0 eV from a metal with trapped electrons, 0.2 ± 0.1 from a hydride's metal and 0.1 ± 0.2 from an O beside a vacancy. Beside a charged defect that was alone, with no free carriers, the shifts would be roughly 0.2 eV higher for each positive charge and lower for each negative one, which can be 100% of them, and that isn't added. The few drawn atoms leave the zero of the shifts with a hole unsure by about 0.04 eV, or 8% of a shift of 0.5 eV. In five defects' cells, a cutoff of 600 eV or four k-points moved r²SCAN's shifts by at most 0.01 eV, or 2% of their mean size. Between gases, such shifts were within about 5% of those of PySCF with all electrons, though each metal had only two or three gases. No larger cell was tried, and no second code has repeated a film.", "lab_check": "Against hydroxyls' measured O 1s shifts in eight crystalline hydroxides and oxyhydroxides, r²SCAN's were 14% (0.16 eV) off on average, mostly too small, which passes our bar of 25%. LAK's and HSE06's were 12% off. In amorphous InGaZnO₄, ZnGa₂O₄ and ZnAl₂O₄, seven separations of O 1s from a metal's line, less the same in that metal's own oxide, were 92% (0.23 eV) off in r²SCAN, which misses that bar, though the sources themselves scatter by 0.1 to 0.3 eV. The shifts of metal–metal bonds in GaSe and InSe had the right sign and were 33% too small, but are too few for a test. No shift at a vacancy or a hydride was checked.", "series": "XPS shifts: single H atoms in oxygen vacancies in amorphous In–Ga–Zn oxide (In:Ga:Zn = 2:1:1)", "cell": {"name": "cell 8, site 126", "atoms_with_no_defect": "In36 Ga18 Zn18 O99", "side_Å": 12.94, "film's_density_g/cm³": 6.1}, "charge": "+1", "hydrogen_is": "H on metal", "metals_about_the_vacant_site_in_the_perfect_film": "InGa2", "atoms_within_4_Å_of_the_defect_or_described_below,_by_their_numbers_in_this_cell,_xyz_in_Å": "the vacant site: 0.27 -0.26 0.14; H 170: 0.00 0.00 0.00; Ga 42: 0.89 0.77 -1.12; In 35: -1.90 -0.69 0.70; O 112: 1.42 -1.87 1.08; Ga 39: 1.13 -0.42 2.16; O 152: -0.66 -0.76 2.42; O 73: -0.22 0.51 -2.54; O 139: -0.86 2.55 -0.41; O 148: 2.28 -0.45 -1.70; O 134: 1.26 1.40 2.17; O 82: 1.82 2.27 -0.67; In 7: 2.53 -2.16 -0.54; O 88: -1.34 -2.89 0.44; O 79: -3.00 -0.13 -1.00; Zn 69: -2.05 1.62 -1.91; Zn 59: 0.27 -3.40 1.38; In 0: 0.72 3.20 0.98; O 83: -2.67 1.20 1.79; O 118: 1.04 -3.05 -1.86; Zn 60: -1.31 0.84 3.20; In 22: 0.95 -1.45 -3.29; In 15: -1.12 -3.49 -1.59; O 137: 2.39 -1.14 3.34; O 117: -1.42 -2.05 -3.11", "atoms": [{"line": "O 1s of atom 137", "is": "the most changed O within 4 Å", "neighbours_(and_how_many_O_each_metal_has)": "Ga at 1.87 Å (4 O), Ga at 1.88 Å (4 O), Zn at 2.06 Å (4 O), In at 2.35 Å (6 O)", "from_the_defect_Å": 3.94, "in_the_perfect_film": "Ga at 1.92 Å (5 O), Ga at 1.98 Å (5 O), Zn at 2.04 Å (4 O), In at 2.29 Å (6 O)", "moved_from_there_Å": 0.19, "initial-state_shift_in_r²SCAN_eV": 0.43, "of_which_the_change_from_the_perfect_film_eV": 0.38, "shift_with_the_hole_eV": {"r²SCAN": 0.56, "LAK": 0.54, "HSE06": 0.58}}, {"line": "Ga 2p of atom 42", "is": "the nearest metal to an H on metal", "neighbours": "O at 1.82, 1.82 and 1.94 Å; H at 1.63 Å; nearest metal In at 3.10 Å", "from_the_defect_Å": 1.63, "in_the_perfect_film": "O at 1.81, 1.82, 1.83 and 1.95 Å; nearest metal In at 3.08 Å", "moved_from_there_Å": 0.1, "initial-state_shift_in_r²SCAN_eV": 0.19, "of_which_the_change_from_the_perfect_film_eV": 0.39, "shift_with_the_hole_eV": {"r²SCAN": -0.05, "LAK": -0.02, "HSE06": -0.05}}], "other_atoms_within_4_Å": {"columns": "the atom (and its neighbours), its distance from the defect in Å, its initial-state shift in r²SCAN, and the change in that from the perfect film, in eV", "rows": ["In 35 (5 O and 1 H, was 6 O) 2.14 0.38 0.30", "O 112 (InGaZn, was InGa2Zn) 2.19 -0.08 -0.22", "Ga 39 (4 O, was 5 O) 2.20 -0.05 0.25", "O 152 (InGaZn) 2.51 -0.08 0.36", "O 73 (In2GaZn) 2.60 -0.20 -0.03", "O 139 (In3Zn) 2.73 -0.32 0.01", "O 148 (In2GaZn) 2.74 0.55 0.05", "O 134 (InGaZn) 2.80 0.18 0.25", "O 82 (InGa2) 2.98 0.01 0.05", "In 7 (5 O) 3.02 0.34 -0.06", "O 88 (In2Zn2) 3.10 0.69 0.03", "O 79 (InGaZn2) 3.17 0.31 0.12", "Zn 69 (6 O) 3.24 -0.37 0.02", "Zn 59 (4 O) 3.38 0.19 -0.13", "In 0 (6 O) 3.43 0.11 0.10", "O 83 (In3Zn) 3.43 0.01 0.02", "O 118 (In4) 3.52 0.18 -0.08", "Zn 60 (4 O) 3.56 -0.23 0.02", "In 22 (7 O) 3.69 0.13 -0.01", "In 15 (5 O) 3.92 0.42 -0.01", "O 117 (In2GaZn) 3.98 0.38 -0.02"]}, "initial-state_shifts_in_r²SCAN_of_the_cell's_98_O": {"mean_change_from_the_perfect_film_of_the_13_within_4_Å_eV": 0.07, "greatest_eV": {"here": 1.21, "at_the_same_sites_in_the_perfect_film": 1.08}, "number_over_+0.8_eV": {"here": 3, "at_the_same_sites_in_the_perfect_film": 3}}, "rough_addition_to_the_shifts_beside_the_defect_if_it_were_alone,_with_no_background_or_free_carriers,_as_a_point_charge_in_the_film's_calculated_static_permittivity_eV": 0.19, "mean_seconds_for_one_hole_on_16_vCPUs,_with_the_last_two_starting_from_r²SCAN's_orbitals": {"the start in PBEsol": 355, "r²SCAN": 536, "LAK": 896, "HSE06": 3498}, "run_times": ["r²SCAN ground state, with core levels and field gradients, in VASP, 2 runs (171 atoms): 597 to 1,074 s each on 16 vCPUs (AMD EPYC, Intel Xeon).", "single points with a core hole in r²SCAN, then LAK, then HSE06, in VASP, 2 runs (171 atoms): 5,089 to 5,488 s each on 16 vCPUs (AMD EPYC).", "LAK ground state, with core levels and field gradients, in VASP (171 atoms): 833 s on 16 vCPUs (AMD EPYC).", "HSE06 ground state, with core levels and field gradients, in VASP (171 atoms): 3,851 s on 16 vCPUs (AMD EPYC)."]}